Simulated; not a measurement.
{"step": "CCCC(CF2)O* → CCCC(CF)O* + F*", "face": "θ-CuAl₂(001)", "about": "Part of a network of reactions for the thermal atomic layer deposition of CuAl2 on itself. The slab was cut from the crystal at rev-vdW-DF2's lattice (a = 6.044, c = 4.870 Å), and is 7.1 Å thick, with its lowest 55% of atoms held and Al outermost. In rev-vdW-DF2 it had the lowest surface energy of 29 endings of 9 low-index faces that aren't polar, each in its smallest cell, at chemical potentials midway between those of the film's equilibria with its two neighbouring solids. In rev-vdW-DF2's tests of this slab with Cl, CO and an adatom, a finer k-mesh than the energies' moved an energy of adsorption by up to 0.07 eV (5.8%), a wider cell (where the site was the same) by 0.02 eV (1.8%), and more held layers by 0.10 eV (8.0%), where the percentages are of those energies' mean size. The film is taken to be this form of the crystal, though it may grow in another, or be amorphous.", "method": "Plane-wave PAW DFT in our DFT code. rev-vdW-DF2 made the structures and vibrations, from starts that learned potentials proposed, and r²SCAN+rVV10, optB88-vdW and RPBE are single points on those structures. optB88-vdW is close kin to rev-vdW-DF2, so their agreement shows little, and RPBE has no dispersion, so it binds large fragments too weakly. A star marks what is adsorbed. Each fragment is alone in its cell on a clean face, where a film that grows is crowded and rough. Energies are electronic, with no zero-point energy unless they say so. The slab is Al64Cu24, with its lowest 48 atoms held, in a cell of 1.46 nm² by 22.5 Å, with a dipole correction. Its k-mesh is 3×3 for structures and 3×3 for energies, which are extrapolated from a Gaussian smearing of 0.2 eV. Each energy had a search for lower electronic states. rev-vdW-DF2's also tested for a magnet, and the other methods have spin only where it found one. Wavenumbers are with the slab held still, so by the reduced mass the stretch of a bond to one of its atoms is too low, by up to about half where that atom is much the lighter. Reactants and products are each at their lowest found, and apart, from runs that aren't among those timed here. Atoms count as bonded within 1.22 times the sum of their covalent radii plus 0.1 Å, and hollows of different stacking aren't told apart.", "search": "The learned potential PET-MAD began 18 scans and 40 guesses with the bonds half made, and refined the lowest, which it also tried at 24 other places. Another learned potential climbed from 32 copies of the lowest tops. DFT tried 4 of the lowest paths, and a lower one may exist. Moves between sites and conformers are taken to be faster than the step. One calculator jumped between all these structures, which is the likely cause of any warning on its trajectory's energy.", "known_errors": ["Against 15 barriers of small molecules on Ru, Rh, Ir and NiAl, derived from measurements (three are those of functionals that match molecular beams, one of them RPBE), the mean absolute error was 0.41 eV (46% of the mean size) in rev-vdW-DF2, 0.50 (55%) in r²SCAN+rVV10, 0.35 (39%) in optB88-vdW and 0.16 (18%) in RPBE. On average rev-vdW-DF2 put the 7 from the gas 0.56 eV (77%) too low, the 5 splittings on the surface 0.29 eV (31%) too low and the 3 recombinations 0.28 eV (22%) too high. In rev-vdW-DF2, 29 differences between them of over 0.2 eV (0.87 on average) were 58% off, and 86% had the right sign. So rev-vdW-DF2 missed our pass mark (0.2 eV and 25%, with differences under 50% off and 85% right in sign). RPBE met it. Trends between faces are barely tested. No measured case had a halogen, a precursor or a large ligand, or was on Mo or a silicide.", "A random 162 steps were searched again on PET-MAD alone, about three times as hard and from another seed. In rev-vdW-DF2 its top was over 0.1 eV lower (about 14% of a typical barrier) in 24, and that much higher in 11. Only 10 of the lower ones were converged saddles that lead to the products, and those were at most 0.5 eV lower.", "As a test of the program alone, VASP made r²SCAN+rVV10 single points on the same structures for 1099 steps of smaller fragments without spin. Its barriers differed from our DFT code's by a mean 0.004 eV (0.6% of their mean size), and by at most 0.03."], "outcome": "The top is a saddle that was converged on DFT's forces, with a negative curvature along its mode. DFT relaxations from its two sides gave the structures before and after it. Those could stop at 0.05 eV/Å, so either may be a shelf and no true minimum.", "top_above_the_reactants_eV": {"rev-vdW-DF2": 0.41, "r²SCAN+rVV10": 0.4, "optB88-vdW": 0.36, "RPBE": 0.55, "range": "0.19 eV, 44% of their mean size (0.05 eV without RPBE)"}, "reaction_energy_eV": {"rev-vdW-DF2": -1.52, "r²SCAN+rVV10": -1.83, "optB88-vdW": -1.71, "RPBE": -1.46, "range": "0.37 eV, 23% of their mean size (0.31 eV without RPBE)", "signs": "agree"}, "rates": {"about": "By transition-state theory, at kT/h over the highest in free energy of the top and the two sides, with no tunnelling, diffusion or count of equivalent paths. Where two fragments meet, a constant is per site, and is to be multiplied by both coverages. The adsorbate's atoms vibrate harmonically on a rigid slab, with imaginary modes and those under 50 cm⁻¹ raised to that, which understates the entropy of what is loosely bound.", "°C": [200, 300, 400], "forward": {"rev-vdW-DF2_zero_point_change_to_the_top_eV": -0.05, "rev-vdW-DF2_prefactor_over_the_top_at_300_°C_per_s": "4.4e+12", "log10_rate_constant_per_s": {"rev-vdW-DF2": [8.8, 9.5, 10.0], "r²SCAN+rVV10": [8.9, 9.6, 10.1], "optB88-vdW": [9.3, 9.9, 10.4], "RPBE": [7.3, 8.3, 9.0], "range": [2.0, 1.6, 1.4], "range_without_RPBE": [0.5, 0.4, 0.4]}}, "backward": {"rev-vdW-DF2_zero_point_change_to_the_top_eV": -0.01, "rev-vdW-DF2_prefactor_over_the_top_at_300_°C_per_s": "1.6e+12", "log10_rate_constant_per_s": {"rev-vdW-DF2": [-8.3, -4.7, -2.2], "r²SCAN+rVV10": [-11.5, -7.3, -4.4], "optB88-vdW": [-9.7, -5.9, -3.2], "RPBE": [-9.2, -5.4, -2.8], "range": [3.2, 2.6, 2.2], "range_without_RPBE": [3.2, 2.6, 2.2]}}}, "in_rev-vdW-DF2": {"apart": {"CCCC(CF2)O*": "C to 3 Al; C to 1 Al (×3); O to 1 Al", "CCCC(CF)O*": "C to 3 Al; C to 1 Al (×3); O to 1 Al; F to 1 Al", "F*": "F to 1 Al"}, "along_the_path": {"before": {"eV_against_the_top_on_the_structures_mesh": -0.41, "parting_C6–F8_Å": 1.38, "bonded": "C to 3 Al; C to 1 Al (×3); O to 1 Al"}, "top": {"eV_against_the_top_on_the_structures_mesh": 0.0, "parting_C6–F8_Å": 1.85, "bonded": "C to 3 Al; C to 1 Al (×3); O to 1 Al; F to 1 Al"}, "after": {"eV_against_the_top_on_the_structures_mesh": -1.09, "parting_C6–F8_Å": 2.91, "bonded": "C to 3 Al; C to 1 Al (×3); O to 1 Al; F to 2 Al"}}, "at_the_top": {"bonds_to_the_slab_Å": {"C1–Al(s)": [2.07, 2.08, 2.22], "C2–Al(s)": [2.3], "C3–Al(s)": [2.09], "O5–Al(s)": [1.86], "C6–Al(s)": [2.14], "F8–Al(s)": [1.86]}, "own_bonds_Å": {"C1–C2": 1.3, "C2–C3": 1.36, "C3–C4": 1.39, "C4–O5": 1.34, "C4–C6": 1.5, "C6–F7": 1.33}, "bader_charge_e": -3.76, "bader_charges_e": {"C1": -1.2, "C2": -0.43, "C3": -0.45, "C4": 0.65, "O5": -1.29, "C6": 0.35, "F7": -0.63, "F8": -0.76}, "work_function_eV": {"clean": 4.06, "with_it": 4.37}, "largest_move_of_a_slab_atom_Å": 0.71, "wavenumbers_cm-1": "212i 106 129 179 198 231 270 277 310 343 363 376 418 491 503 525 607 636 840 1061 1158 1166 1417 1703", "structure_Å": "C1 0.00 0.00 1.32; C2 1.06 -0.56 1.81; C3 2.27 -1.17 1.89; C4 3.53 -0.65 2.18; O5 4.65 -1.35 1.99; C6 3.92 0.79 2.20; F7 4.23 1.32 3.37; F8 2.28 1.61 1.97; Al(s) -1.23 1.39 0.38; Al(s) -0.75 -1.41 0.01; Al(s) 1.66 1.06 0.30; Al(s) 2.43 -2.42 0.22; Al(s) 5.40 -1.36 0.29; Al(s) 4.61 1.58 0.33"}}, "notes_on_the_results": {"doubts": ["CCCC(CF)O* moves an atom of the slab by 1.03 Å, so it doesn't simply lie on the face as that was cut."]}, "run_times": ["a search for a fragment's poses with the learned potential PET-MAD (96 atoms): 896 s on 16 vCPUs (AMD EPYC).", "a search for a step's saddles with the learned potential PET-MAD (96 atoms): 954 s on 16 vCPUs (AMD EPYC).", "rev-vdW-DF2 search for a saddle and its ends in our DFT code, with the learned potential PET-MAD choosing the steps, 2 runs (96 atoms): 1,069 to 1,425 s each on 16 vCPUs (AMD EPYC).", "rev-vdW-DF2 relaxation of a slab in our DFT code (88 atoms): 45 s on 16 vCPUs (AMD EPYC).", "rev-vdW-DF2 single point on a slab in our DFT code, with a search for lower electronic states, 3 runs (88 to 96 atoms): 23 to 308 s each on 16 vCPUs (AMD EPYC).", "r²SCAN+rVV10 single point on a slab in our DFT code, with a search for lower electronic states, 2 runs (88 to 96 atoms): 96 to 189 s each on 16 vCPUs (AMD EPYC).", "optB88-vdW single point on a slab in our DFT code, with a search for lower electronic states, 2 runs (88 to 96 atoms): 29 to 60 s each on 16 vCPUs (AMD EPYC).", "RPBE single point on a slab in our DFT code, with a search for lower electronic states, 2 runs (88 to 96 atoms): 28 to 56 s each on 16 vCPUs (AMD EPYC).", "searches for saddles and their ends with a learned potential, and not DFT (96 atoms): 26 s on one shared H100.", "rev-vdW-DF2 force constants of an adsorbate by finite differences in our DFT code, 2 runs (96 atoms): 619 to 753 s each on 16 vCPUs (AMD EPYC)."]}